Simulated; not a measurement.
{"formula": "CuZnSe2", "space_group": "P3m1", "property": "Bader charges", "method": {"name": "r²SCAN, with Bader's analysis of the density", "program": "our DFT code", "known_error": "In our tests on over 100 crystals, our DFT code's and VASP's mean charges of an element differed by 0.01 e in the median, and by about 0.3 e at most, in perchlorates, where our DFT code's match a calculation with all the electrons."}, "notes": ["Sites are numbered by element in the order of the structure's list, and are given only where an element's atoms differ by 0.05 e or more.", "A Bader charge is not an oxidation state: in a salt it's usually smaller, and in an alloy it also counts how the atoms share the space.", "Our own script averages the atoms' charges, and gives any maximum of the density on a bond between two like atoms of a non-metal or metalloid to those atoms.", "Electrons between the atoms, as in an electride, count as an atom's unless the density has a maximum there."], "caution": "The crystal's structure or ground state is in some doubt; see the notes after the results.", "structure": {"cell": {"a": 3.887, "c": 6.551}, "sites": [["Cu", "1a", 0, 0, 0], ["Zn", "1b", "1/3", "2/3", 0.494], ["Se", "1a", 0, 0, 0.6332], ["Se", "1b", "1/3", "2/3", 0.1212]], "relaxed_in": "r²SCAN", "starting_structure": "a calculated one from the Alexandria database"}, "values": {"mean_charges_e": {"Cu": 0.52, "Zn": 0.8, "Se": -0.66}, "charges_of_unlike_sites_e": {"Se1": -0.75, "Se2": -0.57}, "mean_basin_volumes_Å3": {"Cu": 14.6, "Zn": 14.3, "Se": 28.4}}, "ground_state": {"method": "r²SCAN", "program": "our DFT code", "energy_above_hull_meV_per_atom": 50, "magnetic_order": "none"}, "notes_on_the_results": {"notes": ["The remaining notes are on the crystal's structure and ground state.", "Another structure of this formula, one from Alexandria in space group R3m, lies 10 meV per atom below the crystal."]}, "run_times": {"this_property": ["Our DFT code, r²SCAN single point with Bader charges (4 atoms, 2,890 k-points): 45 s on 4 vCPUs (Intel Xeon)."]}}